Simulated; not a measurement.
{"material": "amorphous Al₄₅Ti₃₀Hf₂₅ oxide", "family": "amorphous high-κ oxides", "design": {"base": "Al", "second": "Hf", "second_percent": 25, "third": "Ti", "third_percent": 30, "fourth": null, "fourth_percent": 0, "nitrogen": 0}, "nominal_atomic_percent": {"Al": 16.22, "Hf": 9.01, "O": 63.96, "Ti": 10.81}, "method": "One cell of this glass, which learned potentials quenched from the melt and DFT then relaxed. One cell's values scatter about the glass's. Springs kept the hot anions from pairing. So fast a quench leaves more disorder than a real glass has, and the composition may really crystallise or unmix. VASP then calculated the cells in r²SCAN+rVV10 at one k-point, without spin. A cell counts as relaxed if no force is over 0.15 eV/Å. A learned potential proposes how the ions follow a strain or a field, and directions in which it slides are pinned. That can leave one cell's modulus a fifth too high. The moduli are Voigt's averages, an upper bound. Neighbours are counted within 1.32 times the cation's usual distance to its three nearest anions, and their means are over the cations. The mean bond length averages each kind of bond's median. The formation energy is from the elements' crystals and molecules, whose runs had their own cutoff and k-meshes, with no correction. The electrons' responses are plain r²SCAN's. The spectrum is of independent electrons on a finer mesh, with the empty bands raised by HSE06's shift. Tauc's line is fitted where α is 30,000 to 200,000 per cm, and no gap is given where it ends well below the cells' lowest transitions. The index is at 633 nm, from ε∞ in a finite field, with that spectrum's dispersion.", "check_against_measurements": {"summary": "Against measurements on dense films and bulk glasses of oxides and oxynitrides, this method's mean error, and its root-mean-square error in a change, were: density 1% low and 5% (45 cases); Young's modulus 18% low and 21% (29 cases); index 1% high and 3% (34 cases); dielectric constant κ 3% low and 37% (76 cases); Tauc gap 13% low and 23% (31 cases, and 1 with no value). Over amorphous materials of all sorts, they were 1% high and 2% for 50 bond lengths, and 1% high and 13% for 53 coordination numbers. No formation energy or thermal conductivity was compared.", "properties": {"density": {"bar": "met", "least_change_taken_as_resolved": "12%"}, "Young's modulus": {"bar": "missed, with an error in a change of 21% (23% among films), against a bar of 11% and 64% for predicting no change", "least_change_taken_as_resolved": "26%"}, "refractive index": {"bar": "missed, with an error in a change of 4.1% among films, against a bar of 3.5% and 19% for predicting no change", "least_change_taken_as_resolved": "7%"}, "dielectric constant κ": {"bar": "missed, with an error in a change of 37% (45% among films), against a bar of 15% and 90% for predicting no change", "least_change_taken_as_resolved": "57%"}, "Tauc gap": {"bar": "missed, with an error in a change of 23%, against a bar of 9% and 39% for predicting no change", "least_change_taken_as_resolved": "26%"}, "mean bond length": {"bar": "missed, with an error in a change of 2.7% among films, against a bar of 2% and 22% for predicting no change", "least_change_taken_as_resolved": "4%"}, "mean coordination number": {"bar": "missed, with an error in a change of 13% (15% among films), against a bar of 10% and 69% for predicting no change", "least_change_taken_as_resolved": "17%"}}}, "atoms_in_the_cell": {"Al": 16, "Hf": 9, "O": 62, "Ti": 10}, "density_g_per_cm3": 5.252, "youngs_modulus_gpa": 143.913, "mean_coordination": 5.314, "mean_bond_length_angstrom": 1.943, "formation_energy_ev_per_atom": -3.371, "static_dielectric_constant": 15.516, "refractive_index": 2.007, "tauc_gap_ev": 4.342, "bulk_modulus_gpa": 129.266, "shear_modulus_gpa": 54.743, "electronic_dielectric_constant": 3.889, "hse06_gap_between_levels_at_gamma_ev": 4.252, "failures": [], "structure_from_the_learned_potential": {"cubic_cell_side_angstrom": 10.37, "positions_angstrom": {"Al": [[2.876, 2.029, 4.915], [7.977, 4.122, 5.082], [10.358, 4.239, 3.25], [2.144, 7.32, 4.745], [7.853, 8.636, 4.721], [2.712, 9.947, 6.33], [9.961, 9.875, 7.553], [6.102, 4.36, 10.216], [6.972, 8.763, 7.654], [0.746, 2.568, 7.038], [1.733, 8.953, 8.77], [9.204, 7.479, 9.414], [6.474, 7.511, 10.106], [8.31, 2.487, 9.228], [4.939, 7.64, 5.518], [5.516, 0.126, 10.001]], "Hf": [[7.906, 1.924, 1.759], [5.097, 4.874, 4.522], [1.293, 6.846, 1.348], [8.258, 5.886, 2.223], [3.037, 3.734, 1.655], [0.49, 5.056, 9.084], [5.467, 2.324, 6.933], [3.523, 6.007, 9.587], [10.287, 10.218, 0.635]], "O": [[10.306, 5.883, 2.553], [8.116, 8.263, 0.37], [9.856, 6.238, 0.128], [7.464, 2.049, 7.717], [4.004, 0.915, 5.835], [8.839, 7.498, 5.67], [8.941, 3.614, 2.308], [4.937, 1.419, 8.834], [6.377, 8.535, 6.006], [3.968, 10.22, 0.422], [3.629, 1.767, 3.27], [8.684, 2.456, 5.04], [9.557, 3.669, 9.26], [8.074, 7.74, 3.073], [6.047, 4.145, 8.393], [3.92, 3.466, 5.763], [6.413, 0.959, 5.692], [4.493, 4.334, 2.79], [9.025, 10.094, 4.94], [3.297, 5.813, 5.07], [1.904, 7.357, 9.479], [3.536, 7.063, 0.946], [2.654, 5.115, 7.993], [1.883, 4.973, 0.362], [8.075, 5.081, 6.691], [7.15, 5.106, 3.734], [7.591, 7.231, 8.47], [0.314, 8.477, 1.395], [6.668, 0.32, 0.958], [9.009, 1.291, 10.34], [6.628, 9.637, 3.655], [6.99, 5.763, 0.568], [10.019, 6.59, 8.037], [2.506, 7.238, 3.02], [1.682, 0.523, 5.035], [5.832, 8.147, 1.336], [1.546, 3.63, 2.915], [5.319, 6.588, 9.049], [3.357, 8.413, 5.626], [4.083, 9.679, 3.002], [6.055, 9.118, 9.091], [8.255, 9.827, 7.36], [0.821, 8.538, 4.3], [6.372, 1.873, 3.119], [5.146, 7.053, 3.852], [1.548, 3.018, 5.524], [1.556, 0.059, 9.864], [0.451, 4.302, 7.158], [9.995, 1.257, 7.221], [2.912, 2.031, 0.641], [4.39, 4.393, 0.129], [6.332, 3.612, 5.612], [5.441, 6.139, 6.333], [3.204, 9.866, 8.106], [1.259, 0.369, 2.259], [1.152, 6.286, 5.764], [10.066, 9.053, 9.157], [1.131, 9.228, 7.072], [9.6, 4.795, 4.736], [7.095, 2.951, 0.164], [2.139, 2.167, 8.095], [8.938, 0.139, 2.281]], "Ti": [[6.608, 5.681, 7.611], [9.719, 6.098, 6.224], [4.273, 7.87, 2.448], [3.07, 0.552, 1.909], [7.395, 9.151, 1.873], [8.269, 1.164, 6.134], [2.27, 4.723, 6.23], [5.467, 0.661, 4.024], [3.035, 1.115, 9.219], [0.341, 10.116, 3.972]]}}, "structure_relaxed_by_dft": {"cubic_cell_side_angstrom": 10.352, "positions_angstrom": {"Al": [[2.867, 2.026, 4.903], [7.96, 4.12, 5.062], [10.352, 4.23, 3.256], [2.139, 7.304, 4.739], [7.843, 8.616, 4.707], [2.707, 9.93, 6.324], [9.938, 9.856, 7.528], [6.086, 4.355, 10.191], [6.957, 8.747, 7.64], [0.741, 2.566, 7.03], [1.715, 8.929, 8.764], [9.19, 7.465, 9.401], [6.473, 7.494, 10.088], [8.286, 2.475, 9.207], [4.933, 7.641, 5.506], [5.51, 0.123, 9.988]], "Hf": [[7.897, 1.929, 1.757], [5.103, 4.877, 4.501], [1.307, 6.845, 1.349], [8.285, 5.869, 2.193], [3.031, 3.713, 1.643], [0.486, 5.047, 9.082], [5.445, 2.333, 6.925], [3.515, 5.992, 9.572], [10.258, 10.189, 0.637]], "O": [[10.329, 5.873, 2.565], [8.11, 8.258, 0.366], [9.815, 6.215, 0.15], [7.451, 2.055, 7.688], [3.984, 0.917, 5.843], [8.814, 7.484, 5.669], [8.923, 3.644, 2.295], [4.929, 1.414, 8.826], [6.368, 8.53, 5.991], [3.965, 10.181, 0.424], [3.633, 1.758, 3.264], [8.655, 2.451, 4.99], [9.535, 3.652, 9.245], [8.082, 7.727, 3.065], [6.014, 4.127, 8.365], [3.911, 3.459, 5.756], [6.397, 0.968, 5.679], [4.477, 4.341, 2.776], [9.009, 10.073, 4.939], [3.273, 5.791, 5.031], [1.873, 7.331, 9.482], [3.535, 7.061, 0.931], [2.642, 5.129, 7.973], [1.88, 4.965, 0.37], [8.06, 5.069, 6.687], [7.139, 5.11, 3.722], [7.58, 7.219, 8.453], [0.292, 8.455, 1.409], [6.652, 0.33, 0.968], [8.983, 1.278, 10.316], [6.635, 9.621, 3.646], [6.984, 5.752, 0.557], [10.004, 6.577, 8.034], [2.51, 7.25, 3.014], [1.686, 0.518, 5.02], [5.83, 8.129, 1.331], [1.534, 3.581, 2.898], [5.325, 6.554, 9.043], [3.348, 8.398, 5.612], [4.094, 9.662, 3.001], [6.044, 9.095, 9.08], [8.234, 9.819, 7.352], [0.811, 8.517, 4.295], [6.367, 1.879, 3.115], [5.146, 7.046, 3.848], [1.536, 3.015, 5.511], [1.56, 0.045, 9.866], [0.446, 4.298, 7.151], [9.977, 1.254, 7.195], [2.914, 2.013, 0.632], [4.376, 4.379, 0.121], [6.322, 3.615, 5.605], [5.418, 6.136, 6.32], [3.199, 9.833, 8.103], [1.254, 0.37, 2.252], [1.151, 6.286, 5.772], [10.055, 9.036, 9.136], [1.129, 9.218, 7.058], [9.588, 4.79, 4.735], [7.076, 2.947, 0.159], [2.126, 2.159, 8.087], [8.927, 0.161, 2.287]], "Ti": [[6.59, 5.664, 7.59], [9.7, 6.085, 6.223], [4.268, 7.858, 2.441], [3.065, 0.543, 1.905], [7.377, 9.135, 1.88], [8.251, 1.172, 6.112], [2.265, 4.719, 6.213], [5.459, 0.669, 4.017], [3.027, 1.096, 9.205], [0.339, 10.098, 3.962]]}}, "run_times": ["melt and quench on the learned potential PET-MAD-S 1.6 (with VASP's single points, to correct its pressure), 6 runs (97 to 100 atoms): 4,498 to 7,248 s each on 4 vCPUs (AMD EPYC, Intel Xeon).", "r²SCAN+rVV10 relaxation in VASP, 6 runs (97 to 100 atoms): 236 to 1,334 s each on 16 vCPUs (AMD EPYC, Intel Xeon).", "r²SCAN response to a field in VASP, 4 runs (97 to 100 atoms): 806 to 1,548 s each on 16 vCPUs (AMD EPYC, Intel Xeon).", "r²SCAN+rVV10 force constants in VASP, 4 runs (97 to 100 atoms): 746 to 793 s each on 16 vCPUs (AMD EPYC).", "r²SCAN+rVV10 elastic constants in VASP, 6 runs (97 to 100 atoms): 795 to 1,528 s each on 16 vCPUs (AMD EPYC, Intel Xeon).", "HSE06 levels in VASP, 4 runs (97 to 100 atoms): 131 to 229 s each on 16 vCPUs (AMD EPYC, Intel Xeon).", "r²SCAN optical spectrum in VASP, 4 runs (97 to 100 atoms): 413 to 1,721 s each on 16 vCPUs (AMD EPYC, Intel Xeon)."]}